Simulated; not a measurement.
{"formula": "Np(BF4)3", "space_group": "P6_3/m", "property": "orbital make-up of the electronic states", "method": {"name": "r²SCAN+U (U = 1 eV on Np), with Löwdin's projections of the states", "program": "dft", "known_error": "We haven't tested it with a U on an f shell, and without a U another choice of orbitals often changes a share by 10 to 60% of itself, and typically moves a centre by 0.1 eV, or by 0.3 for an early metal's d and 0.7 for a metal's p."}, "notes": ["The DFT code projects the states on free atoms' orbitals, made orthogonal by Löwdin's method, and our own script averages over energy, so counts and shares are approximate.", "A shell's centre is the mean energy of the middle 80% of its filled states, over all its element's atoms, and its marks are the means around their 10% and 90% points. Its count includes its share of the bonds, so a formally empty shell has one too.", "What a shell has below the lowest energy that is counted, as in the 2s bands of N, O and F, is left out, so its count can be short.", "Energies are from the valence-band top, and states are counted down to −12 eV. A shell may have gaps between its marks, so its centre is a mean and needn't be a level. Weight in a distant band can pull a mark far out, and the centre too.", "The U lowers the filled states of the shell that it acts on and raises the empty ones, so these figures depend on its size.", "In reality the 5f states of Np are much changed by spin–orbit coupling and by correlation, which are left out, so their figures are only a rough guide.", "The shares of the highest filled and the lowest empty state are means over any states that are degenerate with them. Those within 0.3 eV can differ, since a flatter band nearby can outweigh that state.", "The rest of the states lies in shells that aren't named, such as most elements' outer s, or in no orbital, as between the atoms. Most metals' empty p shells aren't projected on, so their neighbours' counts and shares take in part of that weight.", "The d shell of Np is wide enough to take in part of the neighbours' states, so its weight in the filled states can be too high.", "The remaining notes are on the crystal's structure and ground state.", "The ground state's moments on neptunium are the spins alone, without the orbital moments that spin–orbit coupling brings. The real moments on neptunium, and their order, may be quite different, or they may vanish.", "With spin–orbit coupling a gap in r²SCAN+U is usually too narrow, so it needn't be nearer the real one than the gap without.", "r²SCAN+U can choose the wrong magnetic order, or give one to a crystal that really has none."], "caution": "The crystal's structure or ground state is in some doubt; see the notes after the results.", "structure": {"cell": {"a": 9.047, "c": 5.874}, "sites": [["Np", "2c", "1/3", "2/3", 0.25], ["B", "6h", 0.3842, 0.0931, 0.25], ["F", "6h", 0.0244, 0.4715, 0.25], ["F", "6h", 0.2145, 0.0131, 0.25], ["F", "12i", 0.2002, 0.7433, 0.5556]], "relaxed_in": "r²SCAN+U (U = 1 eV on Np)", "starting_structure": "a calculated one from the Alexandria database"}, "values": {"filled_shells": {"Np 6d": {"electrons_per_atom": 0.9, "centre_eV": -7.17, "lower_mark_eV": -9.7, "upper_mark_eV": -4.9}, "Np 5f": {"electrons_per_atom": 4.1, "centre_eV": -0.12, "lower_mark_eV": -1.5, "upper_mark_eV": 0.0}, "B 2p": {"electrons_per_atom": 0.8, "centre_eV": -8.04, "lower_mark_eV": -8.8, "upper_mark_eV": -6.2}, "F 2p": {"electrons_per_atom": 5.5, "centre_eV": -5.76, "lower_mark_eV": -8.8, "upper_mark_eV": -3.7}}, "shares_within_0.3_eV_of_the_valence_band_top_percent": {"Np 5f": 97, "F 2p": 3}, "shares_within_0.3_eV_of_the_conduction_band_bottom_percent": {"Np 5f": 95, "Np 6d": 3, "F 2p": 1}, "shares_of_the_highest_filled_state_percent": {"Np 5f": 95, "F 2p": 4, "Np 6d": 1}, "shares_of_the_lowest_empty_state_percent": {"Np 5f": 95, "Np 6d": 3, "F 2p": 1, "the rest": 1}, "other_spins_edge_below_the_valence_band_top_eV": 3.6, "other_spins_edge_above_the_conduction_band_bottom_eV": 0.88, "top_and_bottom_have_opposite_spins": false}, "ground_state": {"method": "r²SCAN+U", "program": "dft", "energy_above_hull_meV_per_atom": 0, "magnetic_order": "ferromagnetic", "kind_of_order_is_decided_in_this_method": false}, "notes_on_the_results": {"notes": ["The remaining notes are on the crystal's structure and ground state.", "The magnetic order is undecided, since the lowest states are too close to rank with confidence.", "An order of the f orbitals shifts atoms by up to 0.01 Å, which is averaged out in the structure that is given.", "The electrons with a U may settle in several states, and this is the lowest that a search found in this cell."]}, "run_times": {"this_property": ["r²SCAN+U single point with density of states (32 atoms, 80 k-points, 490-point k-mesh for the density of states, spin-polarised): 4.1 min on 16 vCPUs (Intel Xeon)."]}}